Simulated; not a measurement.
{"formula": "La2Pt", "space_group": "Pnma", "property": "electric field gradients and quadrupole couplings", "method": {"name": "r²SCAN", "program": "dft", "known_error": "These runs use's own PAW data, which differ from the ground state's."}, "notes": ["The gradients are for atoms at rest. Vzz is the tensor's principal value of largest size. A coupling is the size of eQVzz/h, for the isotope's tabulated quadrupole moment Q (Stone, IAEA, INDC(NDS)-0833, 2021). A site's number counts its element's sites in the structure's order.", "Spin–orbit coupling is left out, which can move the gradients at and beside Pt. In our tests it moved some heavy elements' by next to nothing, and Bi's in Bi₂Se₃ by over half.", "We haven't compared a gradient at Pt with measurement, so the known error doesn't cover it."], "caution": "Some of these results are doubtful; see the notes after them.", "values": {"sites": {"La1": {"Vzz_1e21_V_per_m2": 3.98, "asymmetry": 0.33, "isotope": "139La", "quadrupole_coupling_size_MHz": 19.8, "highest_NQR_line_MHz": 4.2}, "La2": {"Vzz_1e21_V_per_m2": -7.85, "asymmetry": 0.07, "isotope": "139La", "quadrupole_coupling_size_MHz": 39.1, "highest_NQR_line_MHz": 8.38}, "Pt": {"Vzz_1e21_V_per_m2": 13.5, "asymmetry": 0.57, "Vzz_axis": "towards a neighbouring La"}}}, "structure": {"cell": {"a": 7.406, "b": 5.092, "c": 9.209}, "sites": [["La", "4c", 0.0025, 0.25, 0.1648], ["La", "4c", 0.3562, 0.25, 0.903], ["Pt", "4c", 0.2583, 0.25, 0.5772]], "relaxed_in": "r²SCAN", "starting_structure": "a calculated one from the Open Quantum Materials Database"}, "ground_state": {"method": "r²SCAN", "program": "dft", "energy_above_hull_meV_per_atom": 16, "magnetic_order": "none"}, "notes_on_the_results": {"notes": ["By Löwdin's projections in the DFT code, Pt's d orbitals hold 8.90 electrons, and dxy + dx²−y² − (dxz + dyz)/2 − dz² is +0.03, with z along the axis of Vzz. These counts move charge from anions to cations, so they compare only between sites with like neighbours, and to about 0.03 electron. A positive imbalance makes Vzz more positive, but uneven p orbitals, which aren't counted, often outweigh it.", "The gradient at Pt is what is left of large parts that cancel.", "At La1 and La2, a coarser mesh of k-points may change the gradient by up to a quarter, or by 0.04 × 10²¹ V/m² where it is small."]}, "run_times": {"this_property": ["r²SCAN single point with electric field gradients (12 atoms, 540 k-points): 70 s on 4 vCPUs (Intel Xeon).", "r²SCAN single point with electric field gradients on a coarser k-mesh as a check (12 atoms, 280 k-points): 40 s on 4 vCPUs (Intel Xeon).", "r²SCAN single point (12 atoms, 280 k-points): 26 s on 16 vCPUs (AMD EPYC).", "Together these used 14 vCPU-minutes."]}}